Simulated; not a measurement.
{"formula": "C26H6F10N2", "space_group": "P-1", "property": "Bader charges", "method": {"name": "r²SCAN+rVV10, with Bader's analysis of the density", "program": "our DFT code", "known_error": "In our tests on over 100 crystals, our DFT code's and VASP's mean charges of an element differed by 0.01 e in the median, and by about 0.3 e at most, in perchlorates, where our DFT code's match a calculation with all the electrons."}, "notes": ["Sites are numbered by element in the order of the structure's list, and are given only where an element's atoms differ by 0.05 e or more.", "A Bader charge is not an oxidation state: in a salt it's usually smaller, and in an alloy it also counts how the atoms share the space.", "Our own script averages the atoms' charges, and gives any maximum of the density on a bond between two like atoms of a non-metal or metalloid to those atoms.", "The remaining notes are on the crystal's structure and ground state.", "In a crystal of molecules, the gap in r²SCAN+rVV10 was typically 35 to 45% narrower than by G₀W₀ in our tests."], "values": {"mean_charges_e": {"C": 0.33, "H": 0.09, "N": -1.27, "F": -0.67}, "charges_of_unlike_sites_e": {"C1": -0.02, "C2": 0.18, "C3": -0.13, "C4": 0.57, "C5": -0.16, "C6": 0.66, "C7": 0.66, "C8": 0.62, "C9": 0.08, "C10": 0.65, "C11": 0.65, "C12": -0.02, "C13": 0.6}, "mean_basin_volumes_Å3": {"C": 9.6, "H": 6.6, "N": 15.1, "F": 15.2}}, "structure": {"cell": {"a": 5.788, "b": 7.797, "c": 11.009, "alpha": 87.58, "beta": 84.27, "gamma": 91.5}, "sites": [["C", "2i", 0.0018, 0.4201, 0.3413], ["C", "2i", 0.0206, 0.7786, 0.0756], ["C", "2i", 0.0288, 0.2603, 0.0426], ["C", "2i", 0.0701, 0.4468, 0.457], ["C", "2i", 0.0799, 0.2904, 0.1437], ["C", "2i", 0.0907, 0.0886, 0.732], ["C", "2i", 0.11, 0.8547, 0.3138], ["C", "2i", 0.1324, 0.1255, 0.8495], ["C", "2i", 0.1418, 0.3222, 0.2617], ["C", "2i", 0.2227, 0.7242, 0.1242], ["C", "2i", 0.2663, 0.7604, 0.2418], ["C", "2i", 0.3452, 0.256, 0.3021], ["C", "2i", 0.3937, 0.287, 0.4203], ["H", "2i", 0.1561, 0.5245, 0.6854], ["H", "2i", 0.4599, 0.1815, 0.2427], ["H", "2i", 0.4525, 0.7649, 0.5448], ["N", "2i", 0.2606, 0.3792, 0.4968], ["F", "2i", 0.1522, 0.8888, 0.4265], ["F", "2i", 0.2403, -0.0019, 0.6631], ["F", "2i", 0.3233, 0.0655, 0.8926], ["F", "2i", 0.3755, 0.6341, 0.0575], ["F", "2i", 0.4544, 0.7022, 0.2882]], "relaxed_in": "r²SCAN+rVV10", "starting_structure": "a measured one from the Crystallography Open Database"}, "ground_state": {"method": "r²SCAN+rVV10", "program": "our DFT code", "energy_above_hull_meV_per_atom": 418, "magnetic_order": "none"}, "notes_on_the_results": {"notes": ["The basins leave out 5% of the cell, where the density is under 0.001 electrons per bohr³."]}, "run_times": {"this_property": ["Our DFT code, r²SCAN+rVV10 single point with Bader charges (44 atoms, 84 k-points): 21 s on 16 vCPUs (AMD EPYC)."]}}